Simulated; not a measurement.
{"formula": "K2MnU2Te6", "space_group": "C2/m", "property": "electric field gradients and quadrupole couplings", "method": {"name": "r²SCAN+rVV10", "program": "dft", "known_error": "In our tests on 74 crystals, none a known magnet or with a U, 83 quadrupole couplings lay typically 10% from the measured ones, but small ones can be far off, and in four salts with nearly degenerate d orbitals Fe's Mössbauer splittings were mostly 1.6 to 3 times too large."}, "notes": ["The gradients are for atoms at rest. Vzz is the tensor's principal value of largest size. A coupling is the size of eQVzz/h, for the isotope's tabulated quadrupole moment Q (Stone, IAEA, INDC(NDS)-0833, 2021). A site's number counts its element's sites in the structure's order.", "Spin–orbit coupling is left out, which can move the gradients at and beside U and Te. In our tests it moved some heavy elements' by next to nothing, and Bi's in Bi₂Se₃ by over half.", "The gradients are those of the magnetic state, whose order, uneven filling of the orbitals or slight distortion can give a site a gradient or an asymmetry that the structure's symmetry forbids. Where it makes a site's atoms differ, the largest is given. An NQR line leaves out the hyperfine field of that order, which would split it.", "The remaining notes are on the crystal's structure and ground state.", "A partly filled 5f shell has several states in r²SCAN, and a calculation can end in one that is up to 0.1 eV per atom above the lowest, with another gap and another ranking of the magnetic orders. In our tests, r²SCAN's volumes for metals with moments on uranium ran from 4% too small to 7% too large.", "DFT can miss strong correlation in the 5f bands of uranium, so the real states at the Fermi level may be quite different.", "r²SCAN+rVV10 can give a metal moments that are too large, or that the real one lacks, and can choose the wrong order."], "caution": "Some of these results are doubtful; see the notes after them.", "structure": {"cell": {"a": 7.533, "b": 12.991, "c": 8.628, "beta": 107.23}, "sites": [["K", "4g", 0, 0.1699, 0], ["Mn", "2c", 0, 0, 0.5], ["U", "4h", 0, 0.3321, 0.5], ["Te", "4i", 0.2578, 0, 0.2924], ["Te", "8j", 0.2342, 0.1596, 0.7064]], "relaxed_in": "r²SCAN+rVV10", "starting_structure": "a calculated one from the Alexandria database"}, "values": {"sites": {"K": {"Vzz_1e21_V_per_m2": -1.05, "asymmetry": 0.09, "isotope": "39K", "quadrupole_coupling_size_MHz": 1.54, "highest_NQR_line_MHz": 0.77}, "Mn": {"Vzz_1e21_V_per_m2": 0.21, "asymmetry": 0.76, "Vzz_axis": "at 75° to its shortest bond (to Te)", "isotope": "55Mn", "quadrupole_coupling_size_MHz": 1.7, "highest_NQR_line_MHz": 0.469}, "U": {"Vzz_1e21_V_per_m2": null}, "Te1": {"Vzz_1e21_V_per_m2": 9.05, "asymmetry": 0.01}, "Te2": {"Vzz_1e21_V_per_m2": 9.22, "asymmetry": 0.41}}}, "ground_state": {"method": "r²SCAN+rVV10", "program": "dft", "energy_above_hull_meV_per_atom": 59, "magnetic_order": "ferromagnetic", "kind_of_order_is_decided_in_this_method": false}, "notes_on_the_results": {"notes": ["In 10²¹ V/m², Vzz comes out as −2.37 (asymmetry 0.95) at U. That isn't given as a value, since the f shell may be partly filled, and this calculation can't be relied on for which of its orbitals are filled.", "By Löwdin's projections, Mn's d orbitals hold 5.35 electrons, and dxy + dx²−y² − (dxz + dyz)/2 − dz² is +0.01, with z along the axis of Vzz. These counts move charge from anions to cations, so they compare only between sites with like neighbours, and to about 0.03 electron. A positive imbalance makes Vzz more positive, but uneven p orbitals, which aren't counted, often outweigh it.", "At K, Te1 and Te2, a coarser mesh of k-points may change the gradient by up to a quarter, or by 0.04 × 10²¹ V/m² where it is small.", "Where the asymmetry is near 1, Vzz's sign and axis say little.", "The remaining notes are on the crystal's structure and ground state.", "The ground state's moments on uranium are the spins alone, without the orbital moments that spin–orbit coupling brings. The real moments on uranium, and their order, may be quite different, and in many such metals they vanish.", "The magnetic order is undecided, since the lowest states are too close to rank with confidence.", "The ground state's bands, in r²SCAN+rVV10, touch or overlap only slightly, and that functional can close a real gap."]}, "run_times": {"this_property": ["r²SCAN+rVV10 single point with electric field gradients (11 atoms, 504 k-points, spin-polarised): 13 min on 32 vCPUs (Intel Xeon).", "r²SCAN+rVV10 single point with electric field gradients (11 atoms, 245 k-points, spin-polarised): 15 min on 16 vCPUs (Intel Xeon).", "r²SCAN+rVV10 single point (11 atoms, 240 k-points, spin-polarised): 4.9 min on 16 vCPUs (Intel Xeon).", "Together these used 12 vCPU-hours."]}}